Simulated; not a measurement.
{"formula": "Sc4Pt2AuZn", "space_group": "R-3m", "property": "relaxed structure and formation energy", "method": {"name": "r²SCAN", "program": "dft", "known_error": "On alloys and other crystals with few anions or none in our tests, it missed measured formation enthalpies by 0.05 eV per atom and volumes by 1.5% on average. Its competing phases and elements may have used any of our builds. Put on one zero, their energies agreed within 0.13 meV per atom in nine of ten, but about one magnetic run in fifty ended in another state."}, "notes": ["A learned potential took the relaxation's first steps, and DFT finished it. No distortion of lower symmetry was looked for, except any that an order of spins or orbitals brings, so the crystal may be unstable against one.", "The values with spin–orbit coupling rest on a further run, with no atom moved. All the others leave it out.", "The hull is built from a list of measured and predicted phases of these elements, in the same method. Most of those were relaxed by a learned potential and then loosely by DFT, which in a few left the potential's cell as it was.", "In our tests the cohesive energies of 22 transition metals missed by 0.4 eV per atom on average, and a compound carries its elements' errors in proportion.", "The states at the Fermi level are averaged over about 0.1 eV.", "A label such as Sc1 counts that element's sites, in the structure's order.", "The formation energy is relative to hcp Sc (ferromagnetic in r²SCAN, unlike the real metal; the moments lower that metal by about 40 meV per Sc atom), fcc Pt, fcc Au and hcp Zn.", "Our list of phases has no other structure of this formula, so none was compared."], "structure": {"cell": {"a": 4.679, "c": 23.156}, "sites": [["Sc", "6c", 0, 0, 0.1243], ["Sc", "6c", 0, 0, 0.3754], ["Pt", "6c", 0, 0, 0.2433], ["Au", "3a", 0, 0, 0], ["Zn", "3b", 0, 0, 0.5]], "relaxed_in": "r²SCAN", "before_relaxation": {"source": "a calculated one from the Alexandria database", "space_group": "R-3m", "cell": {"a": 4.699, "c": 23.349}, "sites": [["Sc", "6c", 0, 0, 0.1245], ["Sc", "6c", 0, 0, 0.3757], ["Pt", "6c", 0, 0, 0.2435], ["Au", "3a", 0, 0, 0], ["Zn", "3b", 0, 0, 0.5]]}}, "values": {"formation_energy_eV_per_atom": -0.984, "energy_above_hull_meV_per_atom": 12, "cohesive_energy_eV_per_atom": 5.03, "band_gap_eV": 0.0, "states_at_fermi_level_per_eV_per_atom": 0.57, "unenhanced_sommerfeld_coefficient_mJ_per_K2_per_mol_of_atoms": 1.35, "density_g_per_cm3": 9.44, "volume_Å3_per_atom": 18.29, "magnetic_order": "none", "formation_energy_with_spin_orbit_eV_per_atom": -0.984, "band_gap_with_spin_orbit_eV": 0.0, "states_at_fermi_level_with_spin_orbit_per_eV_per_atom": 0.63, "dimensions_of_bonding": 3, "is_polar": false, "nearest_neighbours_Å": {"Sc–Pt": 2.75, "Sc–Au": 2.87, "Sc–Zn": 2.87}, "neighbours": {"Sc1": "4 Pt (1 at 2.75 and 3 at 2.82 Å), 3 Zn at 2.87 Å, 1 Au at 2.88 Å and 6 Sc (3 at 3.31 and 3 at 3.34 Å)", "Sc2": "3 Au at 2.87 Å, 1 Zn at 2.88 Å, 4 Pt (3 at 2.92 and 1 at 3.06 Å) and 6 Sc (3 at 3.31 and 3 at 3.33 Å)", "Pt": "8 Sc at 2.75 to 3.06 Å and 3 Zn at 3.23 Å", "Au": "8 Sc (6 at 2.87 and 2 at 2.88 Å) [cube]", "Zn": "8 Sc (6 at 2.87 and 2 at 2.88 Å) and 6 Pt at 3.23 Å"}, "shortest_distances_of_other_pairs_Å": {"Pt–Au": 3.41}, "lowest_mixture_of_other_formulas": [{"formula": "Sc3Pt2Zn", "space_group": "P-3m1", "share_of_atoms": 0.75, "formation_energy_eV_per_atom": -1.042, "structure_is_by_analogy": true}, {"formula": "ScAu", "space_group": "Cmcm", "share_of_atoms": 0.25, "formation_energy_eV_per_atom": -0.86, "structure_is_by_analogy": true}], "energy_above_that_mixture_meV_per_atom": 12}, "notes_on_the_results": {"notes": ["The ScAu in the mixture lies 5 meV per atom below a measured form, which is in space group Pm-3m (COD 1510291).", "No lower state came from starting with parallel spins."]}, "run_times": {"relaxation_and_ground_state": ["The learned potential PET-MAD, first guess at the structure, which DFT may not use (8 atoms): 12 s on 4 vCPUs (AMD EPYC).", "r²SCAN single point, 5 runs (8 atoms): from 10 s (64 k-points, spin-polarised) to 21 s (784 k-points) on 4 vCPUs (AMD EPYC), summing to 72 s.", "r²SCAN relaxation (8 atoms, 256 k-points, 5 steps): 19 s on 4 vCPUs (AMD EPYC).", "r²SCAN single point with band energies (8 atoms, 338 k-points, bands at 154 k-points): 23 s on 4 vCPUs (AMD EPYC).", "r²SCAN single point with density of states (8 atoms, 108 k-points, 864-point k-mesh for the density of states): 14 s on 4 vCPUs (AMD EPYC).", "r²SCAN+SOC single point with density of states (8 atoms, 108 k-points, 864-point k-mesh for the density of states): 14 s on 16 vCPUs (AMD EPYC).", "Together these used 13 vCPU-minutes."]}}